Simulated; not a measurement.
{"subject": "A step of wet etching: the Zn–O bond of Zn(OH)(H₂O)₂–OZn(OH)(H₂O)₂, attacked in water by two HF, with 3 further water molecules", "context": "The cluster is a free molecule that stands for one site of an oxide of In, Ga, Zn or Sn, such as IGZO or ITO, with no lattice to hold it. A metal starts with at most four neighbours here, fewer than it has in many solids, and so may react far more easily than its film. Its levels include its uptake of water, which is taken to be fast, so they aren't like for like with a nonmetal's. It can take up only the case's own few waters, which it shares with any second metal, so it may still have too few. The etchant is met in concentrated HF. Clusters and etchants are crossed systematically, so this needn't be a workable etch, and one step's rate isn't a film's etch rate.", "cluster_smiles": "[OH][Zn](<-[OH2])(<-[OH2])[O:2][Zn:1]([OH])(<-[OH2])<-[OH2]", "etchant_smiles": "[FH:3].F", "numbered_atoms": "1 is the centre, 2 leaves it, and 3 or an atom like it attacks. Protons on N, O, S and halogens are free to move, so the names are of the starting forms.", "total_charge": 0, "method": {"search": "A learned potential (OrbMol-v2), with a correction for the solvent that we fitted to DFT, searched at random for the complexes, intermediates and saddles, with protons passing directly or by way of the other molecules. It kept only paths on which the named etchant breaks the named bond, though a water may bind the centre too, and which leave the cluster's other bonds whole. So an attack by another of the molecules, on another bond or on a capping group may be faster. It also left out structures with a further bridge to a metal, which can be much lower. Most of that search ran on a quicker network that we taught to copy the potential, which then refined the lowest. A second search tried more of the waters on each metal, and other ways of sharing them and their protons, at the minima and saddles of the likelier paths, and a third did so again at those that then seemed to decide the barrier. DFT converged those that seemed clearly lower, and ωB97M-V chose among them. B3LYP-D4 binds each of a metal's ligands about 10 kJ/mol more weakly than ωB97M-V. That, and its liking for H₃O⁺, were then allowed for in choosing those forms, the paths and the side wells. All structures are closed shells, so no path by way of radicals, or of the solid's own electrons and holes, was searched.", "structures_and_vibrations": "B3LYP-D4 in PySCF, in a C-PCM continuum of water with SMD's radii (but at least 2 Å for metals), then converged the lowest candidates, followed each saddle downhill to both its ends by relaxations in short steps, and gave the vibrations, by differences of its forces. Its basis is def2-SVP on H to F, and def2-TZVP on heavier atoms without the main groups' f functions, with diffuse functions on N, chalcogens and halogens. Every structure, vibration and energy here is from DFT or beyond. ", "energies": "Final energies are single points by PySCF, in the def2-TZVPD basis with density fitting, in SMD's continuum of water at 25 °C, with SMD18's radii for Br and I and at least 2 Å for each metal. Elements past Kr have def2's scalar-relativistic core potentials, and there is no other relativity, no spin–orbit coupling and no counterpoise correction. The second continuum is C-PCM, with 1.2 times the van der Waals radii (1.32 Å for H, and at least 2.4 Å for metals) and no surface tensions. The values in a vacuum are on the same structures. There most ions with two or more negative charges don't bind their last electrons, which only the basis holds in. CCSD(T) is a composite estimate of its basis limit in a vacuum, with ωB97M-V's solvation energy added: Hartree–Fock in quadruple zeta, MP2's correlation extrapolated from triple and quadruple zeta (both by PySCF), and Psi4's DLPNO-CCSD(T) less its local MP2 in triple zeta, with its normal cut-offs, but for a tight one on pairs and looser ones on triples. The bases are jun-cc-pV(n+d)Z for H, B to F and Al to Cl, cc-pwCVnZ for the d block, and aug-cc-pwCVnZ less its highest diffuse shell for the heavier p block, with core potentials from Cu on. The d block's outer cores and the heavier p block's d shells are correlated, and other cores are frozen. On 14 small reactions of ours, the local approximation was 0.014 eV (0.6% of their mean size) from canonical CCSD(T) on average, and at most 0.04 eV (3%), and bound every complex a little too weakly.", "charges_and_bond_orders": "Charges, Wiberg's bond orders (both in intrinsic atomic orbitals) and frontier levels are ωB97M-V's in SMD. Atoms are numbered by their lines in that point's own structure, and angles are in degrees.", "free_energies": "A free energy adds to each method's energy the zero-point and thermal terms of a rigid rotor and harmonic oscillator, with Grimme's free-rotor entropy for soft modes, at 1 mol/L. Each state is the lowest arrangement that was found for it, with no symmetry number or entropy of conformers, so values are for one bond. Changes of conformer and of hydrogen bonds, the moves of protons away from an intermediate's centre or within the reactants' and products' complexes, and a metal's uptake of water are all taken to be fast.", "barriers_and_rates": "The barrier is the largest rise in free energy along the path, from the separate reactants, their complex, or any intermediate that is reached before that rise's top. B3LYP-D4, with estimated thermal terms, judges which minima off the path are so reached. But where such a minimum seemed deep enough to raise the barrier, and its way in lay within about 30 kJ/mol of that top, ωB97M-V at 25 °C settles it for all methods. Every method's barrier is along the path that is lowest by ωB97M-V, which needn't be its own lowest. Rates are Eyring's, with no tunnelling or recrossing. The continuum is that of pure water at 25 °C at every temperature, which is a rough stand-in for a hot or concentrated bath, and its own entropy is counted in the energy. Bringing molecules together costs a gas's entropy here, so a barrier from the separate reactants probably grows too fast with temperature, by roughly 15 kJ/mol in 100 K, and these rates give no reliable activation energy."}, "known_errors": "These calculations missed their check against measurements, in every method. On 31 measured rates of molecules in water, ωB97M-V's barriers are 13 kJ/mol (17%) off on average, which is over a hundredfold in rate. It orders 49 of 53 clearly different pairs of molecules' rates rightly, but its differences are about as far off as the measured ones are large. Against 19 etch rates of Si, Ge and their compounds, each taken as one site's barrier, it's 27 kJ/mol (30%) off, and orders only 16 of 21 clear pairs rightly, so it doesn't predict selectivities. Its 22 activation energies are 30 kJ/mol (51%) too low on average. No molecule tested an oxidation, fluoride's attack on Si, or any bond of Si or Ge but Si–O, and nothing tested HfO₂, ZrO₂, a low-k film or any III–V compound but AlN. For metals, ωB97M-V's barriers are 15 kJ/mol (29%) too low on average for eight exchanges on dissolved Al and Ga. Against nine etch rates of metals' oxides they are 44 (54%) too low, and order only 8 of 14 clear pairs rightly. In our own tests, three new searches in place of the one, with an earlier and less thorough way of following them up, moved 102 barriers by 4 kJ/mol (6%) on average, 13 of them by over 10, and by at most 26. Converging and vibrating the structures again in a triple-zeta basis on every atom moved 21 smaller cases' barriers by 1.2 kJ/mol (1.4%) on average, and by at most 4. The forces leave out the grid's response. Adding it, on a finer grid, moved 34 structures' free energies by 0.3 kJ/mol on average (0.4% of a typical barrier), and by at most 3.", "separate_reactants": {"about": "The zero of every level is the cluster alone at 1 mol/L, and the etchant together with its waters at 1 mol/L, each in the continuum. That leaves out the coming together of HF and HF from a dilute bath, whose free energy is +4 kJ/mol by ωB97M-V at 1 mol/L, from three waters round each. The cluster's form has OH(Zn) and OH(Zn)(Zn) in place of the named form's O(Zn)(Zn) and OH₂(Zn), since none was found that is clearly lower by ωB97M-V. Its metal has taken up no more water there, so the other levels include any that it then binds.", "cluster": {"centre": "Zn6", "centre's_charge": 1.54, "centre's_neighbours": [{"atoms": "Zn6–O5", "group": "OH(Zn), which leaves", "length_ang": 2.0, "bond_order": 0.16, "charge": -1.17, "hydrogen_bonds_accepted": 0}, {"atoms": "Zn6–O7", "group": "OH", "length_ang": 1.952, "bond_order": 0.21, "charge": -1.08, "hydrogen_bonds_accepted": 1, "angle_from_the_leaving_atom": 105}, {"atoms": "Zn6–O8", "group": "OH₂", "length_ang": 2.078, "bond_order": 0.12, "charge": -0.81, "hydrogen_bonds_accepted": 0, "angle_from_the_leaving_atom": 111}, {"atoms": "Zn6–O9", "group": "OH", "length_ang": 1.949, "bond_order": 0.21, "charge": -1.08, "hydrogen_bonds_accepted": 1, "angle_from_the_leaving_atom": 101}], "highest_filled_eV": -10.229, "lowest_empty_eV": 0.43, "imaginary_modes_counted_as_real_per_cm": ["68i"]}, "etchant_with_its_waters": {"molecules": "2 HF + 3 H₂O", "highest_filled_eV": -11.835}}, "mechanism": "binding first: the metal takes a new group, beside its waters or in place of one, and the bond breaks afterwards", "lowest_path_found": [{"point": "the reactants' complex", "molecules": "Zn₂H₁₆O₉²⁺ + 2 F⁻ + H₂O", "free_energy_at_25_C_kJ_per_mol": {"ωB97M-V": -70.5, "PBE0-D3(BJ)": -58.9, "r²SCAN-D4": -72.9, "LC-ωPBE-D3(BJ)": -60.0, "ωB97M-V in C-PCM": -73.2}, "energy_without_thermal_terms_by_ωB97M-V_kJ_per_mol": -155.7, "centre": "Zn6", "centre's_charge": 1.55, "centre's_neighbours": [{"atoms": "Zn6–O5", "group": "OH(Zn), which leaves", "length_ang": 1.99, "bond_order": 0.17, "charge": -1.16, "hydrogen_bonds_accepted": 0}, {"atoms": "Zn6–O7", "group": "OH", "length_ang": 1.959, "bond_order": 0.21, "charge": -1.1, "hydrogen_bonds_accepted": 1, "angle_from_the_leaving_atom": 117}, {"atoms": "Zn6–O8", "group": "OH₂", "length_ang": 2.108, "bond_order": 0.11, "charge": -0.8, "hydrogen_bonds_accepted": 0, "angle_from_the_leaving_atom": 121}, {"atoms": "Zn6–O9", "group": "OH₂", "length_ang": 2.174, "bond_order": 0.1, "charge": -0.85, "hydrogen_bonds_accepted": 0, "angle_from_the_leaving_atom": 90}, {"atoms": "Zn6–O12", "group": "OH₂", "length_ang": 2.187, "bond_order": 0.1, "charge": -0.85, "hydrogen_bonds_accepted": 0, "angle_from_the_leaving_atom": 91}]}, {"point": "saddle 1", "what": "Between the two ends of its descents, Zn6–F11 forms.", "unstable_mode_per_cm": "95i", "that_mode_mostly_changes": ["Zn6–F11"], "free_energy_at_25_C_kJ_per_mol": {"ωB97M-V": -56.5, "PBE0-D3(BJ)": -38.8, "r²SCAN-D4": -58.0, "LC-ωPBE-D3(BJ)": -42.4, "ωB97M-V in C-PCM": -62.7}, "energy_without_thermal_terms_by_ωB97M-V_kJ_per_mol": -143.6, "centre": "Zn6", "centre's_charge": 1.55, "centre's_neighbours": [{"atoms": "Zn6–O5", "group": "OH(Zn), which leaves", "length_ang": 1.971, "bond_order": 0.18, "charge": -1.08, "hydrogen_bonds_accepted": 1}, {"atoms": "Zn6–O7", "group": "OH₂", "length_ang": 2.104, "bond_order": 0.12, "charge": -0.85, "hydrogen_bonds_accepted": 0, "angle_from_the_leaving_atom": 94}, {"atoms": "Zn6–O8", "group": "OH₂", "length_ang": 2.075, "bond_order": 0.13, "charge": -0.83, "hydrogen_bonds_accepted": 0, "angle_from_the_leaving_atom": 109}, {"atoms": "Zn6–O9", "group": "OH", "length_ang": 1.939, "bond_order": 0.23, "charge": -1.1, "hydrogen_bonds_accepted": 1, "angle_from_the_leaving_atom": 123}, {"atoms": "Zn6–F11", "group": "F", "length_ang": 2.475, "bond_order": 0.04, "charge": -0.76, "hydrogen_bonds_accepted": 2, "angle_from_the_leaving_atom": 84}]}, {"point": "intermediate 1", "what": "an intermediate with the bond whole, and a new group other than water on the metal", "molecules": "Zn₂H₁₄O₈F⁺ + F⁻ + 2 H₂O", "free_energy_at_25_C_kJ_per_mol": {"ωB97M-V": -81.1, "PBE0-D3(BJ)": -68.9, "r²SCAN-D4": -79.8, "LC-ωPBE-D3(BJ)": -71.0, "ωB97M-V in C-PCM": -90.1}, "energy_without_thermal_terms_by_ωB97M-V_kJ_per_mol": -160.9, "centre": "Zn6", "centre's_charge": 1.56, "centre's_neighbours": [{"atoms": "Zn6–O5", "group": "OH(Zn), which leaves", "length_ang": 1.984, "bond_order": 0.17, "charge": -1.09, "hydrogen_bonds_accepted": 1}, {"atoms": "Zn6–O7", "group": "OH", "length_ang": 1.952, "bond_order": 0.2, "charge": -1.03, "hydrogen_bonds_accepted": 2, "angle_from_the_leaving_atom": 106}, {"atoms": "Zn6–O9", "group": "OH₂", "length_ang": 2.067, "bond_order": 0.13, "charge": -0.86, "hydrogen_bonds_accepted": 0, "angle_from_the_leaving_atom": 104}, {"atoms": "Zn6–F11", "group": "F", "length_ang": 1.909, "bond_order": 0.18, "charge": -0.88, "hydrogen_bonds_accepted": 0, "angle_from_the_leaving_atom": 113}]}, {"point": "saddle 2", "what": "Between the two ends of its descents, Zn6–F11 forms.", "unstable_mode_per_cm": "95i", "that_mode_mostly_changes": ["Zn6–F11"], "free_energy_at_25_C_kJ_per_mol": {"ωB97M-V": -57.8, "PBE0-D3(BJ)": -38.5, "r²SCAN-D4": -56.2, "LC-ωPBE-D3(BJ)": -39.6, "ωB97M-V in C-PCM": -57.7}, "energy_without_thermal_terms_by_ωB97M-V_kJ_per_mol": -143.7, "centre": "Zn6", "centre's_charge": 1.56, "centre's_neighbours": [{"atoms": "Zn6–O5", "group": "OH(Zn), which leaves", "length_ang": 2.02, "bond_order": 0.17, "charge": -1.08, "hydrogen_bonds_accepted": 1}, {"atoms": "Zn6–O7", "group": "OH₂", "length_ang": 2.124, "bond_order": 0.11, "charge": -0.83, "hydrogen_bonds_accepted": 0, "angle_from_the_leaving_atom": 99}, {"atoms": "Zn6–O8", "group": "OH₂", "length_ang": 2.139, "bond_order": 0.12, "charge": -0.82, "hydrogen_bonds_accepted": 0, "angle_from_the_leaving_atom": 157}, {"atoms": "Zn6–F10", "group": "F", "length_ang": 1.99, "bond_order": 0.14, "charge": -0.8, "hydrogen_bonds_accepted": 1, "angle_from_the_leaving_atom": 95}, {"atoms": "Zn6–F11", "group": "F", "length_ang": 2.577, "bond_order": 0.04, "charge": -0.69, "hydrogen_bonds_accepted": 3, "angle_from_the_leaving_atom": 93}, {"atoms": "Zn6–O13", "group": "OH₂", "length_ang": 2.173, "bond_order": 0.11, "charge": -0.82, "hydrogen_bonds_accepted": 0, "angle_from_the_leaving_atom": 90}]}, {"point": "intermediate 2", "what": "an intermediate with the bond whole, and a new group other than water on the metal", "molecules": "Zn₂H₁₂O₇F₂ + 3 H₂O", "free_energy_at_25_C_kJ_per_mol": {"ωB97M-V": -82.0, "PBE0-D3(BJ)": -65.3, "r²SCAN-D4": -79.7, "LC-ωPBE-D3(BJ)": -67.8, "ωB97M-V in C-PCM": -88.3}, "energy_without_thermal_terms_by_ωB97M-V_kJ_per_mol": -165.0, "centre": "Zn6", "centre's_charge": 1.57, "centre's_neighbours": [{"atoms": "Zn6–O5", "group": "OH(Zn), which leaves", "length_ang": 1.994, "bond_order": 0.16, "charge": -1.08, "hydrogen_bonds_accepted": 1}, {"atoms": "Zn6–O7", "group": "OH", "length_ang": 1.967, "bond_order": 0.2, "charge": -1.02, "hydrogen_bonds_accepted": 2, "angle_from_the_leaving_atom": 102}, {"atoms": "Zn6–F10", "group": "F", "length_ang": 1.931, "bond_order": 0.17, "charge": -0.82, "hydrogen_bonds_accepted": 1, "angle_from_the_leaving_atom": 110}, {"atoms": "Zn6–F11", "group": "F", "length_ang": 1.952, "bond_order": 0.15, "charge": -0.81, "hydrogen_bonds_accepted": 1, "angle_from_the_leaving_atom": 100}]}, {"point": "saddle 3", "what": "Between the two ends of its descents, H32 moves from O14 to O5.", "unstable_mode_per_cm": "476i", "that_mode_mostly_changes": ["O14–H32", "O5–H32"], "free_energy_at_25_C_kJ_per_mol": {"ωB97M-V": -44.8, "PBE0-D3(BJ)": -54.0, "r²SCAN-D4": -56.5, "LC-ωPBE-D3(BJ)": -45.6, "ωB97M-V in C-PCM": -42.5}, "energy_without_thermal_terms_by_ωB97M-V_kJ_per_mol": -118.9, "centre": "Zn6", "centre's_charge": 1.57, "centre's_neighbours": [{"atoms": "Zn6–O5", "group": "OH₂(Zn), which leaves", "length_ang": 2.08, "bond_order": 0.13, "charge": -0.94, "hydrogen_bonds_accepted": 0}, {"atoms": "Zn6–O7", "group": "OH", "length_ang": 1.943, "bond_order": 0.21, "charge": -1.01, "hydrogen_bonds_accepted": 2, "angle_from_the_leaving_atom": 104}, {"atoms": "Zn6–F10", "group": "F", "length_ang": 1.929, "bond_order": 0.17, "charge": -0.81, "hydrogen_bonds_accepted": 1, "angle_from_the_leaving_atom": 108}, {"atoms": "Zn6–F11", "group": "F", "length_ang": 1.93, "bond_order": 0.16, "charge": -0.81, "hydrogen_bonds_accepted": 1, "angle_from_the_leaving_atom": 101}], "other_changing_bonds": [{"atoms": "O5–H32", "length_ang": 1.188, "bond_order": 0.44}, {"atoms": "O14–H32", "length_ang": 1.231, "bond_order": 0.4}]}, {"point": "intermediate 3", "what": "an intermediate with the bond whole, and a new group other than water on the metal", "molecules": "Zn₂H₁₄O₈F₂ + 2 H₂O", "free_energy_at_25_C_kJ_per_mol": {"ωB97M-V": -45.1, "PBE0-D3(BJ)": -25.3, "r²SCAN-D4": -42.8, "LC-ωPBE-D3(BJ)": -27.1, "ωB97M-V in C-PCM": -51.8}, "energy_without_thermal_terms_by_ωB97M-V_kJ_per_mol": -118.7, "centre": "Zn6", "centre's_charge": 1.57, "centre's_neighbours": [{"atoms": "Zn6–O5", "group": "OH₂(Zn), which leaves", "length_ang": 2.257, "bond_order": 0.08, "charge": -0.81, "hydrogen_bonds_accepted": 0}, {"atoms": "Zn6–O7", "group": "OH", "length_ang": 1.967, "bond_order": 0.19, "charge": -1.01, "hydrogen_bonds_accepted": 2, "angle_from_the_leaving_atom": 85}, {"atoms": "Zn6–F10", "group": "F", "length_ang": 1.921, "bond_order": 0.17, "charge": -0.89, "hydrogen_bonds_accepted": 0, "angle_from_the_leaving_atom": 93}, {"atoms": "Zn6–F11", "group": "F", "length_ang": 1.961, "bond_order": 0.14, "charge": -0.8, "hydrogen_bonds_accepted": 1, "angle_from_the_leaving_atom": 89}, {"atoms": "Zn6–O12", "group": "OH₂", "length_ang": 2.24, "bond_order": 0.09, "charge": -0.8, "hydrogen_bonds_accepted": 0, "angle_from_the_leaving_atom": 177}]}, {"point": "saddle 4", "what": "Between the two ends of its descents, Zn6–O5 breaks.", "unstable_mode_per_cm": "106i", "that_mode_mostly_changes": ["O5–Zn6"], "free_energy_at_25_C_kJ_per_mol": {"ωB97M-V": -45.3, "PBE0-D3(BJ)": -30.2, "r²SCAN-D4": -42.2, "LC-ωPBE-D3(BJ)": -28.6, "ωB97M-V in C-PCM": -51.8}, "energy_without_thermal_terms_by_ωB97M-V_kJ_per_mol": -124.3, "note": "By ωB97M-V, with the thermal terms, it lies under a neighbouring minimum, and so is no barrier from that side.", "centre": "Zn6", "centre's_charge": 1.57, "centre's_neighbours": [{"atoms": "Zn6–O5", "group": "OH₂(Zn), which leaves", "length_ang": 2.687, "bond_order": 0, "charge": -0.82, "hydrogen_bonds_accepted": 0}, {"atoms": "Zn6–O7", "group": "OH", "length_ang": 1.938, "bond_order": 0.22, "charge": -1.03, "hydrogen_bonds_accepted": 2, "angle_from_the_leaving_atom": 87}, {"atoms": "Zn6–F10", "group": "F", "length_ang": 1.93, "bond_order": 0.16, "charge": -0.81, "hydrogen_bonds_accepted": 1, "angle_from_the_leaving_atom": 84}, {"atoms": "Zn6–F11", "group": "F", "length_ang": 1.954, "bond_order": 0.15, "charge": -0.79, "hydrogen_bonds_accepted": 2, "angle_from_the_leaving_atom": 69}, {"atoms": "Zn6–O14", "group": "OH₂", "length_ang": 2.119, "bond_order": 0.11, "charge": -0.81, "hydrogen_bonds_accepted": 0, "angle_from_the_leaving_atom": 167}]}, {"point": "the products' complex", "molecules": "ZnH₁₂O₆²⁺ + ZnH₄O₃F⁻ + F⁻ + H₂O", "free_energy_at_25_C_kJ_per_mol": {"ωB97M-V": -68.3, "PBE0-D3(BJ)": -54.4, "r²SCAN-D4": -67.9, "LC-ωPBE-D3(BJ)": -54.2, "ωB97M-V in C-PCM": -78.6}, "energy_without_thermal_terms_by_ωB97M-V_kJ_per_mol": -150.7, "centre": "Zn6", "centre's_charge": 1.56, "centre's_neighbours": [{"atoms": "Zn6–O5", "group": "OH₂(Zn), which leaves", "length_ang": 3.308, "bond_order": 0, "charge": -0.86, "hydrogen_bonds_accepted": 0}, {"atoms": "Zn6–O7", "group": "OH₂", "length_ang": 2.086, "bond_order": 0.12, "charge": -0.85, "hydrogen_bonds_accepted": 0}, {"atoms": "Zn6–O8", "group": "OH", "length_ang": 1.966, "bond_order": 0.2, "charge": -1.05, "hydrogen_bonds_accepted": 2}, {"atoms": "Zn6–O9", "group": "OH", "length_ang": 1.962, "bond_order": 0.2, "charge": -1.06, "hydrogen_bonds_accepted": 2}, {"atoms": "Zn6–F11", "group": "F", "length_ang": 1.913, "bond_order": 0.17, "charge": -0.89, "hydrogen_bonds_accepted": 0}], "imaginary_modes_counted_as_real_per_cm": ["87i", "29i"]}], "barrier": {"at_25_C_kJ_per_mol": {"ωB97M-V": 37.3, "PBE0-D3(BJ)": 43.6, "r²SCAN-D4": 37.6, "LC-ωPBE-D3(BJ)": 43.9, "ωB97M-V in C-PCM": 47.7}, "range_over_the_methods_kJ_per_mol": 10.4, "that_range_as_percent_of_ωB97M-V's_barrier": 28, "by_ωB97M-V_it_runs": "from intermediate 2 to saddle 3", "its_parts_by_ωB97M-V_kJ_per_mol": {"energy_in_a_vacuum": -22.4, "the_continuum": 68.6, "zero_point_energy": -11.2, "thermal_enthalpy": -4.9, "minus_T_times_entropy": 7.3}, "the_same_rise_by_the_structures'_B3LYP-D4_kJ_per_mol": 11.7}, "rates": [{"celsius": 25, "barrier_by_ωB97M-V_kJ_per_mol": 37.3, "log10_of_the_rate_per_second_with_1_mol_per_L_of_etchant_with_its_parts_together": {"ωB97M-V": 6.3, "PBE0-D3(BJ)": 5.1, "r²SCAN-D4": 6.2, "LC-ωPBE-D3(BJ)": 5.1, "ωB97M-V in C-PCM": 4.4}}, {"celsius": 80, "barrier_by_ωB97M-V_kJ_per_mol": 39.1, "log10_of_the_rate_per_second_with_1_mol_per_L_of_etchant_with_its_parts_together": {"ωB97M-V": 7.1, "PBE0-D3(BJ)": 6.5, "r²SCAN-D4": 7.3, "LC-ωPBE-D3(BJ)": 6.5, "ωB97M-V in C-PCM": 5.5}}], "another_path": {"mechanism": "binding first: the metal takes a new group, beside its waters or in place of one, and the bond breaks afterwards", "points": ["the reactants' complex", "saddle 1", "intermediate 1", {"point": "saddle 5", "what": "Between the two ends of its descents, H25 moves from O8 to O5.", "unstable_mode_per_cm": "507i", "that_mode_mostly_changes": ["O5–H25", "O8–H25"], "free_energy_at_25_C_kJ_per_mol": {"ωB97M-V": -36.9, "PBE0-D3(BJ)": -46.7, "r²SCAN-D4": -50.4, "LC-ωPBE-D3(BJ)": -39.7, "ωB97M-V in C-PCM": -36.6}, "energy_without_thermal_terms_by_ωB97M-V_kJ_per_mol": -118.5, "centre": "Zn6", "centre's_charge": 1.58, "centre's_neighbours": [{"atoms": "Zn6–O5", "group": "OH(Zn), which leaves", "length_ang": 1.999, "bond_order": 0.16, "charge": -0.99, "hydrogen_bonds_accepted": 1}, {"atoms": "Zn6–O7", "group": "OH₂", "length_ang": 2.031, "bond_order": 0.14, "charge": -0.86, "hydrogen_bonds_accepted": 0, "angle_from_the_leaving_atom": 99}, {"atoms": "Zn6–O9", "group": "OH₂", "length_ang": 2.02, "bond_order": 0.15, "charge": -0.88, "hydrogen_bonds_accepted": 0, "angle_from_the_leaving_atom": 102}, {"atoms": "Zn6–F10", "group": "F", "length_ang": 1.879, "bond_order": 0.2, "charge": -0.87, "hydrogen_bonds_accepted": 0, "angle_from_the_leaving_atom": 119}], "other_changing_bonds": [{"atoms": "O5–H25", "length_ang": 1.243, "bond_order": 0.4}, {"atoms": "O8–H25", "length_ang": 1.177, "bond_order": 0.45}]}, {"point": "intermediate 4", "what": "an intermediate with the bond whole, and a new group other than water on the metal", "molecules": "Zn₂H₁₄O₈F⁺ + F⁻ + 2 H₂O", "free_energy_at_25_C_kJ_per_mol": {"ωB97M-V": -53.1, "PBE0-D3(BJ)": -40.6, "r²SCAN-D4": -55.3, "LC-ωPBE-D3(BJ)": -38.7, "ωB97M-V in C-PCM": -53.0}, "energy_without_thermal_terms_by_ωB97M-V_kJ_per_mol": -146.3, "centre": "Zn6", "centre's_charge": 1.55, "centre's_neighbours": [{"atoms": "Zn6–O5", "group": "OH₂(Zn), which leaves", "length_ang": 2.147, "bond_order": 0.09, "charge": -0.84, "hydrogen_bonds_accepted": 0}, {"atoms": "Zn6–O7", "group": "OH", "length_ang": 1.96, "bond_order": 0.2, "charge": -1.05, "hydrogen_bonds_accepted": 2, "angle_from_the_leaving_atom": 102}, {"atoms": "Zn6–F10", "group": "F", "length_ang": 1.929, "bond_order": 0.17, "charge": -0.82, "hydrogen_bonds_accepted": 1, "angle_from_the_leaving_atom": 100}, {"atoms": "Zn6–O14", "group": "OH", "length_ang": 1.932, "bond_order": 0.23, "charge": -1.1, "hydrogen_bonds_accepted": 1, "angle_from_the_leaving_atom": 97}]}, {"point": "saddle 6", "what": "Between the two ends of its descents, Zn6–O5 breaks.", "unstable_mode_per_cm": "74i", "that_mode_mostly_changes": ["O5–Zn6"], "free_energy_at_25_C_kJ_per_mol": {"ωB97M-V": -47.1, "PBE0-D3(BJ)": -39.0, "r²SCAN-D4": -48.1, "LC-ωPBE-D3(BJ)": -37.6, "ωB97M-V in C-PCM": -50.3}, "energy_without_thermal_terms_by_ωB97M-V_kJ_per_mol": -127.1, "centre": "Zn6", "centre's_charge": 1.57, "centre's_neighbours": [{"atoms": "Zn6–O5", "group": "OH₂(Zn), which leaves", "length_ang": 3.065, "bond_order": 0, "charge": -0.86, "hydrogen_bonds_accepted": 0}, {"atoms": "Zn6–O4", "group": "OH₂", "length_ang": 2.105, "bond_order": 0.13, "charge": -0.85, "hydrogen_bonds_accepted": 0, "angle_from_the_leaving_atom": 80}, {"atoms": "Zn6–O7", "group": "OH₂", "length_ang": 2.11, "bond_order": 0.12, "charge": -0.83, "hydrogen_bonds_accepted": 0, "angle_from_the_leaving_atom": 87}, {"atoms": "Zn6–O8", "group": "OH₂", "length_ang": 2.06, "bond_order": 0.15, "charge": -0.87, "hydrogen_bonds_accepted": 0, "angle_from_the_leaving_atom": 77}, {"atoms": "Zn6–F11", "group": "F", "length_ang": 1.968, "bond_order": 0.15, "charge": -0.8, "hydrogen_bonds_accepted": 1, "angle_from_the_leaving_atom": 86}, {"atoms": "Zn6–O12", "group": "OH₂", "length_ang": 2.108, "bond_order": 0.11, "charge": -0.81, "hydrogen_bonds_accepted": 0, "angle_from_the_leaving_atom": 175}]}, "the products' complex"], "barrier_at_25_C_kJ_per_mol": {"ωB97M-V": 45.1, "PBE0-D3(BJ)": 29.9, "r²SCAN-D4": 31.7, "LC-ωPBE-D3(BJ)": 33.4, "ωB97M-V in C-PCM": 53.6}}, "net_reaction": {"about": "That bond's reaction with the neutral reagent, between separate molecules in the continuum with no explicit water, each at 1 mol/L but for water, which is pure. The form of [OH][Zn](<-[OH2])(<-[OH2])[O][Zn]([OH])(<-[OH2])<-[OH2] that is used has OH(Zn) and OH(Zn)(Zn) in place of the named form's O(Zn)(Zn) and OH₂(Zn), since none was found that is clearly lower by ωB97M-V. Against eight measured equilibria, ωB97M-V's net reactions are 28 kJ/mol (109%) too favourable for the four in which HF replaces a borate's OH, and 6 (47%) off on average for the rest. Against the NBS tables (Wagman et al., J. Phys. Chem. Ref. Data 11, Suppl. 2, 1982), ωB97M-V in SMD hydrates a lone HF 14 kJ/mol (43%) too weakly, and a water 4 kJ/mol (16%) too strongly, which by itself makes the side with HF too high.", "smiles": "F + [OH][Zn](<-[OH2])(<-[OH2])[O][Zn]([OH])(<-[OH2])<-[OH2] >> [OH][Zn](<-[OH2])(<-[OH2])[F] + [OH][Zn]([OH])(<-[OH2])<-[OH2]", "free_energy_at_25_C_kJ_per_mol": {"ωB97M-V": -2.6, "PBE0-D3(BJ)": 7.8, "r²SCAN-D4": 8.8, "LC-ωPBE-D3(BJ)": 1.1, "CCSD(T)": -6.8, "ωB97M-V in C-PCM": 21.1}, "energy_without_thermal_terms_by_ωB97M-V_kJ_per_mol": 31.6}, "other_saddles_or_held_points": {"about": "These are the structures' own B3LYP-D4 energies, with no thermal terms, above the reactants' complex. None is on the paths above.", "list": [{"between": ["the products' complex", "intermediate 1"], "is_a_saddle": true, "energy_kJ_per_mol": 19.5, "changing_bonds_ang": ["O–Zn 2.65"]}]}, "starts_in_the_search": 10387, "series": ["Zn(OH)(H₂O)₂ bound to a metal through O, in which what changes is the group that leaves", "Zn(OH)(H₂O)₂–OZn(OH)(H₂O)₂ with each etchant"], "structures_ang": {"the separate cluster": ["O -0.605 -3.624 -0.699", "Zn -0.295 -1.828 -0.171", "O -1.988 -0.972 0.653", "O 0.930 -1.546 1.468", "O 0.403 -0.329 -1.268", "Zn 0.330 1.320 -0.140", "O -1.556 1.515 0.321", "O 0.944 2.981 -1.228", "O 1.636 0.887 1.240", "H 0.027 -3.891 -1.382", "H -2.810 -1.234 0.212", "H -1.909 0.059 0.555", "H 1.707 -2.126 1.479", "H 1.834 2.918 -1.614", "H -1.686 2.044 1.121", "H -0.098 -0.233 -2.091", "H 0.359 3.230 -1.963", "H 1.492 1.397 2.049", "H 1.285 -0.569 1.457"], "the reactants' complex": ["O 0.920 2.826 1.152", "Zn 1.202 1.014 0.081", "O 2.320 -0.563 -0.775", "O 1.523 0.073 1.914", "O -0.686 0.599 -0.370", "Zn -1.337 -1.007 0.608", "O -0.021 -1.986 1.679", "O -3.378 -1.529 0.602", "O -1.262 -2.175 -1.224", "F -0.043 1.720 3.219", "F 0.827 -1.559 -2.556", "O -1.928 0.214 2.324", "O 0.901 0.803 -3.633", "O 1.873 2.146 -1.548", "H 0.525 2.528 2.033", "H 2.523 -1.247 -0.118", "H 1.759 -1.018 -1.484", "H 1.000 -0.805 1.865", "H 1.021 0.622 2.570", "H 0.385 -2.687 1.150", "H -3.600 -2.330 0.099", "H -3.781 -1.646 1.478", "H -0.435 -1.963 -1.760", "H -1.247 -3.133 -1.078", "H -0.756 0.472 -1.327", "H 1.738 3.300 1.368", "H -1.208 0.820 2.677", "H -2.671 0.797 2.107", "H 0.001 1.083 -3.859", "H 1.517 1.708 -2.378", "H 0.809 -0.123 -3.269", "H 1.509 3.045 -1.544"], "saddle 1": ["O 0.403 1.760 -2.429", "Zn 0.966 0.323 -0.911", "O 0.972 1.897 0.527", "O 1.861 -1.099 0.414", "O -0.996 -0.055 -0.369", "Zn -1.096 -0.672 1.501", "O -1.404 -2.681 0.957", "O -2.854 0.037 2.345", "O 0.474 -0.875 2.622", "F 0.538 -3.152 -0.608", "F -1.049 1.743 2.043", "O 0.901 -1.304 -2.347", "O -2.064 2.164 -1.365", "O 2.986 0.819 -1.522", "H -0.516 2.051 -2.190", "H 0.174 1.866 1.152", "H 1.756 1.888 1.096", "H -0.642 -2.929 0.331", "H 1.500 -1.970 0.109", "H -1.355 -3.303 1.699", "H 0.161 -1.216 -2.966", "H -3.030 -0.270 3.249", "H 1.449 -0.983 1.331", "H 0.635 -0.040 3.085", "H -1.338 -0.749 -0.951", "H 0.334 1.375 -3.316", "H -2.401 0.926 2.424", "H 0.695 -2.109 -1.781", "H -1.773 1.342 -0.876", "H -2.064 2.870 -0.702", "H 3.653 0.579 -0.858", "H 3.123 1.765 -1.692"], "intermediate 1": ["O -0.272 1.789 -0.719", "Zn 0.617 0.575 0.772", "O -1.210 0.575 1.903", "O 2.531 0.823 -0.124", "O 0.201 -1.255 -0.076", "Zn -0.886 -1.276 -1.735", "O -0.207 0.196 -2.823", "O 2.400 0.357 -2.740", "O -2.784 -0.740 -1.117", "F -2.757 1.493 0.045", "F -1.075 -3.020 -2.490", "O -1.350 -2.195 1.885", "O 1.086 2.391 1.907", "O 1.605 -0.515 2.419", "H -1.240 1.818 -0.493", "H -0.700 0.380 -3.634", "H -1.908 0.933 1.285", "H 3.193 0.234 0.270", "H 2.532 0.618 -1.105", "H -2.813 0.161 -0.645", "H 1.403 0.264 -2.859", "H 2.772 -0.502 -2.989", "H 1.081 -1.284 2.694", "H -3.171 -1.378 -0.498", "H 1.016 -1.763 -0.194", "H -0.243 1.304 -1.597", "H -1.439 -0.374 2.037", "H -0.768 -1.982 1.103", "H 2.035 2.587 1.952", "H 0.791 2.350 2.831", "H -2.154 -2.583 1.510", "H 1.713 0.018 3.223"], "saddle 2": ["O 1.911 -1.440 1.140", "Zn 0.211 -2.055 0.077", "O -0.857 -1.877 1.999", "O 1.467 -1.923 -1.785", "O -0.730 -0.407 -0.543", "Zn -0.465 1.370 0.380", "O -2.443 2.130 0.220", "O 0.613 3.017 1.215", "O 2.207 0.706 -1.938", "F -0.706 0.653 2.220", "F 2.080 1.033 0.598", "O -0.200 -3.925 -0.113", "O 0.026 2.282 -1.530", "O -3.399 -0.356 -0.256", "H 1.799 -1.552 2.097", "H -0.864 -0.884 2.158", "H -2.757 2.556 1.033", "H 1.810 -1.002 -1.907", "H 2.252 -2.488 -1.738", "H -2.999 1.313 0.108", "H 1.443 2.477 1.151", "H 0.422 3.089 2.164", "H 2.307 0.858 -0.953", "H 3.037 0.989 -2.349", "H -0.574 -0.287 -1.491", "H 2.022 -0.449 0.990", "H -1.786 -2.136 1.905", "H 0.150 -4.260 -0.950", "H 0.798 1.788 -1.901", "H -0.693 2.161 -2.170", "H -3.656 -0.844 0.541", "H -2.425 -0.535 -0.370"], "intermediate 2": ["O -0.062 -1.008 -2.031", "Zn -0.767 0.644 -0.864", "O -2.534 -0.547 -0.472", "O -1.815 2.377 -0.101", "O -0.063 0.120 0.992", "Zn 0.244 -1.839 1.197", "O 1.426 -2.228 -0.327", "O 1.087 1.658 -1.239", "O 3.002 -0.324 2.668", "F 1.063 -2.214 2.905", "F -1.580 -2.493 0.965", "O -1.526 1.385 -2.758", "O 2.913 -0.057 -0.208", "O -1.838 1.447 2.449", "H -0.792 -1.582 -2.307", "H -3.191 -0.061 0.049", "H -2.258 -1.322 0.098", "H -1.617 0.700 -3.440", "H -1.294 3.193 -0.164", "H 1.747 -3.136 -0.415", "H 1.252 1.800 -2.183", "H 1.827 1.072 -0.918", "H 2.325 -1.025 2.814", "H 3.015 -0.197 1.697", "H 0.772 0.577 1.174", "H 0.544 -1.589 -1.457", "H -1.936 2.208 0.870", "H -2.402 1.801 -2.695", "H 3.772 -0.141 -0.647", "H 2.457 -0.948 -0.311", "H -2.606 0.890 2.644", "H -1.169 0.841 2.016"], "saddle 3": ["O 2.589 -1.019 -0.122", "Zn 0.655 -1.438 -0.444", "O -0.132 -1.651 1.415", "O 0.036 -2.836 -1.579", "O -0.071 0.461 -0.858", "Zn 0.129 1.809 0.713", "O 0.345 0.686 2.283", "O 2.802 -0.296 2.434", "O 3.118 1.264 -1.379", "F -1.438 2.934 0.755", "F 1.669 2.818 0.135", "O -2.566 -2.473 -1.493", "O -3.553 1.431 0.554", "O -2.392 0.164 -1.470", "H 2.849 -0.192 -0.626", "H -1.076 -1.870 1.403", "H -0.041 -0.734 1.876", "H -1.581 -2.674 -1.590", "H 0.397 -2.758 -2.474", "H -0.105 1.026 3.070", "H 1.909 0.157 2.475", "H 3.458 0.406 2.561", "H 2.619 1.913 -0.812", "H 4.043 1.550 -1.353", "H 0.394 0.822 -1.632", "H 2.740 -0.784 0.841", "H -2.552 -0.829 -1.471", "H -2.989 -2.839 -2.284", "H -4.320 1.971 0.310", "H -2.799 2.073 0.670", "H -2.929 0.572 -0.730", "H -1.209 0.333 -1.175"], "intermediate 3": ["O 0.066 -0.380 -1.947", "Zn -0.617 1.240 -0.781", "O -2.375 0.057 -0.399", "O -1.343 2.766 0.261", "O 0.270 0.229 1.094", "Zn 0.322 -2.027 1.147", "O 1.510 -1.848 -0.410", "O 1.346 2.072 -1.146", "O -1.394 2.035 -2.691", "F 0.893 -2.056 2.981", "F -1.613 -2.036 0.828", "O 0.299 -4.267 1.118", "O 3.008 0.273 -0.058", "O -1.216 1.783 2.649", "H -0.678 -0.912 -2.267", "H -2.995 0.533 0.174", "H -2.119 -0.776 0.106", "H 1.156 -4.645 1.371", "H -0.773 3.544 0.184", "H 1.843 -2.691 -0.749", "H 2.040 1.454 -0.781", "H 1.465 2.906 -0.665", "H -1.649 1.355 -3.334", "H -2.192 2.572 -2.561", "H 1.188 0.531 1.195", "H 0.645 -1.019 -1.399", "H -1.340 2.255 1.751", "H 0.118 -4.630 0.236", "H 3.917 0.178 -0.376", "H 2.551 -0.609 -0.226", "H -2.086 1.427 2.882", "H -0.249 0.685 1.816"], "saddle 4": ["O 2.155 -0.709 0.130", "Zn 0.564 -1.527 -0.867", "O -0.692 -1.741 0.769", "O -0.139 -1.985 -2.602", "O -0.190 0.533 -1.129", "Zn -0.239 1.802 1.239", "O 0.567 0.206 1.989", "O 1.547 -3.473 -0.553", "O -3.022 -0.486 0.118", "F -2.146 1.825 0.949", "F 0.836 2.781 -0.066", "O -2.323 -0.431 -2.626", "O 3.052 1.627 -0.913", "O -0.213 3.195 2.835", "H 2.549 0.088 -0.314", "H -1.591 -1.387 0.550", "H -0.305 -1.065 1.405", "H -2.714 -0.540 -1.734", "H -0.174 -2.944 -2.729", "H 0.761 0.274 2.934", "H 1.860 -3.603 0.357", "H 0.971 -4.233 -0.734", "H -3.860 -0.705 0.551", "H -2.763 0.418 0.451", "H 0.310 1.359 -1.255", "H 1.702 -0.334 0.949", "H -0.754 3.987 2.682", "H -1.598 -1.118 -2.674", "H 2.291 2.157 -0.564", "H 3.837 1.971 -0.461", "H 0.670 3.529 3.065", "H -0.947 0.530 -1.755"], "the products' complex": ["O 3.270 1.233 -1.434", "Zn 0.172 -1.141 -0.736", "O 1.973 -1.068 -1.846", "O -0.813 -1.822 -2.555", "O -1.645 -1.479 0.330", "Zn -1.790 1.323 2.084", "O -0.280 2.758 1.977", "O -2.487 1.029 0.269", "O -0.866 -0.333 2.589", "F 1.474 2.088 0.253", "F -3.018 2.085 3.336", "O 0.638 -3.203 -0.274", "O 1.194 -0.469 0.993", "O -0.367 0.854 -1.241", "H 2.659 1.635 -0.760", "H 2.493 -0.224 -1.720", "H 1.824 -1.148 -2.801", "H -1.536 -2.446 -2.383", "H -1.225 -1.086 -3.036", "H 0.426 2.544 1.291", "H -3.296 1.515 0.060", "H -1.404 -1.331 1.285", "H -0.848 -0.519 3.537", "H 4.115 1.109 -0.976", "H -0.603 3.648 1.765", "H 0.494 -0.422 1.719", "H 1.272 -3.608 -0.888", "H -0.131 -3.796 -0.274", "H 1.422 0.475 0.813", "H -2.189 -0.662 0.158", "H 0.301 1.428 -0.793", "H -1.227 1.035 -0.745"], "saddle 5": ["O 1.858 -1.474 0.368", "Zn 0.067 -0.879 0.811", "O 0.323 0.833 1.921", "O -1.513 -1.827 1.389", "O -0.690 -0.175 -1.003", "Zn 0.724 0.489 -2.251", "O 1.997 -1.091 -2.152", "O -2.171 1.590 -0.277", "O 1.559 1.972 -1.165", "F 0.232 0.999 -3.991", "F -0.172 2.895 0.523", "O -2.344 -2.364 -1.104", "O -3.216 0.188 1.713", "O 3.372 0.729 0.377", "H 2.119 -2.322 0.753", "H 0.141 1.685 1.406", "H 1.236 0.911 2.241", "H -1.371 -2.467 2.100", "H -2.107 -2.341 -0.136", "H 2.908 -0.898 -2.425", "H -2.613 1.167 0.522", "H -1.464 2.225 0.075", "H 2.266 1.586 -0.574", "H 0.893 2.391 -0.543", "H -1.491 0.722 -0.689", "H 2.031 -1.354 -1.159", "H -1.974 -3.195 -1.439", "H -1.240 -0.932 -1.322", "H -3.091 0.576 2.592", "H -2.601 -0.606 1.682", "H 3.455 1.097 1.269", "H 2.877 -0.131 0.488"], "intermediate 4": ["O 0.479 -0.138 2.142", "Zn 0.826 0.999 0.404", "O 1.587 2.710 1.414", "O -1.135 1.780 0.525", "O 0.101 -0.850 -0.714", "Zn -1.807 -1.531 -0.001", "O -2.067 -0.396 1.576", "O 2.777 0.232 0.243", "O 1.042 -2.812 1.760", "F -1.330 -3.316 0.553", "F 2.231 -2.136 -0.511", "O -1.740 1.315 -2.130", "O 0.883 1.901 -1.552", "O -2.833 -1.014 -1.555", "H -0.517 -0.252 2.154", "H 2.549 2.829 1.348", "H 1.202 3.552 1.120", "H -2.330 1.821 -2.708", "H -1.666 1.066 0.996", "H -2.852 -0.585 2.108", "H 2.704 -0.723 -0.072", "H 3.328 0.692 -0.409", "H 1.589 -2.669 0.949", "H -0.017 -0.618 -1.649", "H -1.504 1.788 -0.389", "H 0.797 -1.074 2.051", "H -2.180 0.413 -1.986", "H 0.161 -3.067 1.393", "H 1.547 1.505 -2.137", "H 0.007 1.711 -1.971", "H -2.746 -1.661 -2.270", "H 0.914 -1.469 -0.683"], "saddle 6": ["O 3.775 -1.221 1.416", "Zn 2.276 -0.119 0.982", "O 2.272 1.074 -0.559", "O 0.843 0.073 -2.432", "O 0.507 -1.105 0.731", "Zn -1.039 0.295 -1.514", "O -2.722 0.271 -0.241", "O -0.242 1.862 -0.439", "O -1.651 -0.260 2.136", "F -0.586 2.039 2.134", "F -1.515 -1.515 -2.122", "O -1.993 1.409 -3.028", "O 0.045 -3.160 -0.898", "O 1.724 1.109 2.563", "H 3.570 -1.779 2.179", "H -2.454 0.021 0.685", "H 3.083 1.581 -0.700", "H 1.046 -0.862 -2.587", "H 1.545 0.419 -1.781", "H -3.328 -0.428 -0.534", "H -0.465 1.936 0.532", "H -0.276 -0.945 1.309", "H -1.287 0.666 2.277", "H -2.075 -0.540 2.960", "H 0.752 1.754 -0.458", "H 0.368 -1.940 0.207", "H -1.564 1.345 -3.897", "H -2.051 2.361 -2.840", "H -0.462 -3.897 -0.527", "H -0.611 -2.614 -1.417", "H 1.717 0.665 3.425", "H 0.799 1.506 2.439"]}, "run_times": ["search by a learned potential (OrbMol-v2) plus a model of solvation (32 atoms): 798 s on 32 vCPUs (Intel Xeon).", "convergence of saddles, with the descents to their ends, by B3LYP-D4 in C-PCM water, in PySCF, 14 runs (32 atoms): 460 to 1,632 s each on 16 vCPUs (AMD EPYC, Intel Xeon).", "relaxation of the lowest candidates by B3LYP-D4 in C-PCM water, in PySCF, 15 runs (32 atoms): 56 to 1,246 s each on 16 vCPUs (AMD EPYC, Intel Xeon).", "search by a learned potential (OrbMol-v2) plus a model of solvation, 8 runs (11 to 32 atoms): 84 to 2,681 s each on 16 vCPUs (AMD EPYC).", "vibrations by B3LYP-D4 in C-PCM water, in PySCF, 17 runs (32 atoms): 1,200 to 2,937 s each on 32 vCPUs (AMD EPYC, Intel Xeon).", "def2-TZVPD single points in PySCF, in four functionals in SMD water, and in ωB97M-V also in C-PCM and a vacuum, 25 runs (32 atoms): 823 to 1,658 s each on 8 vCPUs (AMD EPYC, Intel Xeon).", "relaxation of the lowest candidates by B3LYP-D4 in C-PCM water, in PySCF (19 atoms): 254 s on 8 vCPUs (AMD EPYC).", "vibrations by B3LYP-D4 in C-PCM water, in PySCF (19 atoms): 961 s on 16 vCPUs (AMD EPYC).", "relaxation of the lowest candidates by B3LYP-D4 in C-PCM water, in PySCF, 5 runs (2 to 13 atoms): 12 to 272 s each on 4 vCPUs (AMD EPYC).", "vibrations by B3LYP-D4 in C-PCM water, in PySCF, 5 runs (2 to 13 atoms): 7 to 200 s each on 4 vCPUs (AMD EPYC).", "def2-TZVPD single points in PySCF, in four functionals in SMD water, and in ωB97M-V also in C-PCM and a vacuum, 6 runs (2 to 19 atoms): 11 to 429 s each on 4 vCPUs (AMD EPYC).", "search by a learned potential (OrbMol-v2) plus a model of solvation, 2 runs (2 to 10 atoms): 11 to 288 s each on 4 vCPUs (AMD EPYC)."]}